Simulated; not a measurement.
{"formula": "SrPdWO6", "space_group": "P312", "property": "orbital make-up of the electronic states", "method": {"name": "r²SCAN, with Löwdin's projections of the states", "program": "our DFT code", "known_error": "In our tests on 61 crystals, our DFT code and VASP agreed within 0.05 eV on a centre and 1 point on a share nine times in ten, but another choice of orbitals often changes a share by 10 to 60% of itself, and typically moves a centre by 0.1 eV, or by 0.3 for an early metal's d and 0.7 for a metal's p."}, "notes": ["Our DFT code projects the states on free atoms' orbitals, made orthogonal by Löwdin's method, and our own script averages over energy, so counts and shares are approximate.", "A shell's centre is the mean energy of the middle 80% of its filled states, over all its element's atoms, and its marks are the means around their 10% and 90% points. Its count includes its share of the bonds, so a formally empty shell has one too.", "What a shell has below the lowest energy that is counted, as in the 2s bands of N, O and F, is left out, so its count can be short.", "Energies are from the valence-band top, and states are counted down to −12 eV. A shell may have gaps between its marks, so its centre is a mean and needn't be a level. Weight in a distant band can pull a mark far out, and the centre too.", "The shares of the highest filled and the lowest empty state are means over any states that are degenerate with them. Those within 0.3 eV can differ, since a flatter band nearby can outweigh that state.", "The rest of the states lies in shells that aren't named, such as most elements' outer s, or in no orbital, as between the atoms. Most metals' empty p shells aren't projected on, so their neighbours' counts and shares take in part of that weight.", "The empty d shell of Sr is projected on for the shares, and not for the counts.", "The d shell of Sr is wide enough to take in part of the neighbours' states, so its weight in the filled states can be too high.", "These states are calculated without spin–orbit coupling, which would split W 5d.", "The remaining notes are on the crystal's structure and ground state.", "In our tests on compounds of Rh, Ir, Pd, Pt or Au with oxygen or a halogen, the gap in r²SCAN was typically 30 to 50% narrower than HSE06's, which may itself be too wide."], "values": {"filled_shells": {"Pd 4d": {"electrons_per_atom": 7.8, "centre_eV": -3.61, "lower_mark_eV": -5.9, "upper_mark_eV": -0.5}, "W 5d": {"electrons_per_atom": 3.0, "centre_eV": -4.64, "lower_mark_eV": -5.9, "upper_mark_eV": -2.0}, "O 2p": {"electrons_per_atom": 4.9, "centre_eV": -2.83, "lower_mark_eV": -5.5, "upper_mark_eV": -0.8}}, "shares_within_0.3_eV_of_the_valence_band_top_percent": {"O 2p": 66, "Pd 4d": 30, "W 5d": 1, "Sr 4d": 1, "the rest": 2}, "shares_within_0.3_eV_of_the_conduction_band_bottom_percent": {"O 2p": 43, "Pd 4d": 37, "W 5d": 11, "Sr 4d": 2, "the rest": 6}, "shares_of_the_highest_filled_state_percent": {"O 2p": 69, "Pd 4d": 29, "the rest": 2}, "shares_of_the_lowest_empty_state_percent": {"O 2p": 43, "Pd 4d": 38, "W 5d": 10, "Sr 4d": 3, "the rest": 6}}, "structure": {"cell": {"a": 5.215, "c": 5.342}, "sites": [["Sr", "1a", 0, 0, 0], ["Pd", "1d", "1/3", "2/3", 0.5], ["W", "1f", "2/3", "1/3", 0.5], ["O", "6l", 0.3824, 0.0112, 0.702]], "relaxed_in": "r²SCAN", "starting_structure": "a calculated one from the Alexandria database"}, "ground_state": {"method": "r²SCAN", "program": "our DFT code", "energy_above_hull_meV_per_atom": 86, "magnetic_order": "none"}, "run_times": {"this_property": ["Our DFT code, r²SCAN single point with density of states, 2 runs (9 atoms, 180 k-points, 1,584-point k-mesh for the density of states): 13 to 14 s each on 16 vCPUs (AMD EPYC).", "Of these, the runs added for the analysis of the shells (methods run: r²SCAN) used 3.7 vCPU-minutes.", "Of these, the runs added for the analysis of the band edges (methods run: r²SCAN) used 3.5 vCPU-minutes.", "A calculation may also rest on runs that weren't added for it."]}}